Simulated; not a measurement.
{"formula": "Zn2FeSbO6", "space_group": "R3", "property": "refractive index and optical absorption", "method": {"name": "r²SCAN+U by independent particles, moved to HSE06's gap, without excitons, local fields, phonons or spin–orbit coupling", "program": "dft", "known_error": "We have no test on magnets, and in our tests on 54 other crystals with direct gaps over 1.2 eV, it missed the refractive index measured below the gap by 3% on average."}, "notes": ["In a magnet one shift for all transitions is crude, and those within an ion's own shell, which colour many such crystals, are missing. If p, d or f levels of Sb form a band edge, spin–orbit coupling mixes them, which can brighten a weak or forbidden transition, though not one that parity forbids.", "The onsets share the error of HSE06's gap. In our tests on 44 magnetic insulators of 3d metals, HSE06 missed the measured gap, mostly an edge of absorption, by 0.7 eV on average, and was usually too wide.", "The remaining notes are on the crystal's structure and ground state.", "In our tests on oxides, the gap in r²SCAN with a U missed measured ones by 0.5 eV on average, and was about as often too wide as too narrow.", "r²SCAN+U can choose the wrong magnetic order, or give one to a crystal that really has none."], "caution": "Some of these results are doubtful; see the notes after them.", "structure": {"cell": {"a": 5.177, "c": 13.759}, "sites": [["Zn", "3a", 0, 0, 0], ["Zn", "3a", 0, 0, 0.4954], ["Fe", "3a", 0, 0, 0.2184], ["Sb", "3a", 0, 0, 0.7135], ["O", "9b", 0.0396, 0.3468, 0.7857], ["O", "9b", 0.0425, 0.6872, 0.2874]], "relaxed_in": "r²SCAN+U (U = 2.5 eV on Fe)", "starting_structure": "a calculated one from the Alexandria database"}, "values": {"refractive_index_at_long_wavelengths": 2.07, "electronic_permittivity": 4.28, "refractive_index_at_589_nm": 2.13, "refractive_index_at_589_nm_by_polarisation": {"across c": 2.14, "along c": 2.11}, "birefringence_at_long_wavelengths": 0.033, "birefringence_at_589_nm": 0.034, "abbe_number": 21, "onset_of_direct_absorption_at_1_per_μm_eV": 3.84, "onset_above_band_gap_eV": 0.21, "onset_of_direct_absorption_at_10_per_μm_eV": 3.99, "direct_absorption_at_589_nm_per_μm": 0, "efficiency_of_an_ideal_solar_cell_0.5_μm_thick_by_direct_absorption_percent": 0.2}, "ground_state": {"method": "r²SCAN+U", "program": "dft", "energy_above_hull_meV_per_atom": 21, "magnetic_order": "antiferromagnetic"}, "notes_on_the_results": {"notes": ["Every transition is moved up by 1.10 eV, which makes the least direct gap 3.77 eV, as in HSE06. The band gap in HSE06 is 3.63 eV, and without phonons nothing is absorbed between the two.", "The transition across r²SCAN+U's least direct gap is forbidden or nearly so: its Kane energy 2|p|²/m is under 0.01 eV. The first transition at that point whose mean Kane energy is 1 eV or more lies 2.24 eV higher.", "The polarisations' onsets lie close together: their spread, from where one reaches 1 per μm to where all do, is 0.04 eV.", "Up to 11 eV, the mean ε₂, smoothed, has peaks of 3.5 at 5.4 eV and 4.2 at 10.5 eV.", "The order of its spins splits polarisations that the given structure makes alike, so the spread of the onsets is unsure, and the birefringence may owe something to that order."]}, "run_times": {"this_property": ["HSE06 single point (20 atoms, 32 k-points, spin-polarised): 48 s on 16 vCPUs (AMD EPYC).", "r²SCAN+U single point with independent-particle optics, 2 runs (20 atoms, 216 k-points, spin-polarised): 1.9 min (1 k-point for the optics, 40 empty bands) and 87 min (61 empty bands) on 16 vCPUs (AMD EPYC).", "Together these used 24 vCPU-hours."]}}